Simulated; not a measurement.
{"formula": "Ru4Ga3Sn", "space_group": "P4/mmm", "property": "orbital make-up of the electronic states", "method": {"name": "r²SCAN, with Löwdin's projections of the states", "program": "our DFT code", "known_error": "In our tests on 61 crystals, our DFT code and VASP agreed within 0.05 eV on a centre and 1 point on a share nine times in ten, but another choice of orbitals often changes a share by 10 to 60% of itself, and typically moves a centre by 0.1 eV, or by 0.3 for an early metal's d and 0.7 for a metal's p."}, "notes": ["Our DFT code projects the states on free atoms' orbitals, made orthogonal by Löwdin's method, and our own script averages over energy, so counts and shares are approximate.", "A shell's centre is the mean energy of the middle 80% of its filled states, over all its element's atoms, and its marks are the means around their 10% and 90% points. Its count includes its share of the bonds, so a formally empty shell has one too.", "Energies are from the Fermi level, and states are counted down to −12 eV, or −17 for Ga 4s, Ga 4p, Sn 5s and Sn 5p. A shell may have gaps between its marks, so its centre is a mean and needn't be a level. Weight in a distant band can pull a mark far out, and the centre too.", "Densities of states are of both spins, and are converged to about 5%, except beside narrow peaks and in dips. Those at the Fermi level are averaged over about 0.1 eV, so beside a steep edge they take in its tail.", "The rest of the states lies in shells that aren't named, such as most elements' outer s, or in no orbital, as between the atoms. Most metals' empty p shells aren't projected on, so their neighbours' counts and shares take in part of that weight.", "These states are calculated without spin–orbit coupling, which would split Sn 5p."], "values": {"filled_shells": {"Ru 4d": {"electrons_per_atom": 7.5, "centre_eV": -2.03, "lower_mark_eV": -5.0, "upper_mark_eV": -0.4}, "Ga 4s": {"electrons_per_atom": 1.0, "centre_eV": -7.42, "lower_mark_eV": -9.5, "upper_mark_eV": -4.7}, "Ga 4p": {"electrons_per_atom": 2.0, "centre_eV": -3.96, "lower_mark_eV": -8.2, "upper_mark_eV": -1.2}, "Sn 5s": {"electrons_per_atom": 1.1, "centre_eV": -8.75, "lower_mark_eV": -10.6, "upper_mark_eV": -5.6}, "Sn 5p": {"electrons_per_atom": 2.4, "centre_eV": -4.42, "lower_mark_eV": -7.9, "upper_mark_eV": -1.6}}, "states_at_the_fermi_level_per_eV_per_atom": 0.78, "mean_states_per_eV_per_atom_in_ranges_from_the_fermi_level": {"−1.5 to 0 eV": 1.18, "−0.3 to 0 eV": 0.93, "0 to 0.3 eV": 0.45, "0 to 1.5 eV": 0.26}, "shares_at_the_fermi_level_percent": {"Ru 4d": 87, "Ga 4p": 6, "Sn 5p": 2, "Ga 4s": 2, "Sn 5s": 1, "the rest": 3}, "states_at_the_fermi_level_per_eV_per_atom_of_its_element": {"Ru 4d": 1.36, "Ga 4s": 0.035, "Ga 4p": 0.13, "Sn 5s": 0.034, "Sn 5p": 0.12}}, "structure": {"cell": {"a": 4.317, "c": 6.107}, "sites": [["Ru", "4i", 0, 0.5, 0.2423], ["Ga", "1a", 0, 0, 0], ["Ga", "1b", 0, 0, 0.5], ["Ga", "1c", 0.5, 0.5, 0], ["Sn", "1d", 0.5, 0.5, 0.5]], "relaxed_in": "r²SCAN", "starting_structure": "a calculated one from the Alexandria database"}, "ground_state": {"method": "r²SCAN", "program": "our DFT code", "energy_above_hull_meV_per_atom": 25, "magnetic_order": "none"}, "notes_on_the_results": {"notes": ["Within 1.5 eV of the Fermi level the density of states, per eV and atom and averaged over about 0.1 eV, is highest (1.49) at −0.70 eV. It stays above half of that from −2.18 to +0.03 eV, which reaches beyond those 1.5 eV. Within 1.5 eV of the Fermi level it is lowest (0.17) at +0.90 eV."]}, "run_times": {"this_property": ["Our DFT code, r²SCAN single point with density of states (8 atoms, 384 k-points, 2,475-point k-mesh for the density of states): 44 s on 4 vCPUs (AMD EPYC)."]}}